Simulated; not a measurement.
{"formula": "Sr2MgCu2", "space_group": "Immm", "property": "orbital make-up of the electronic states", "method": {"name": "r²SCAN, with Löwdin's projections of the states", "program": "our DFT code", "known_error": "In our tests on 61 crystals, our DFT code and VASP agreed within 0.05 eV on a centre and 1 point on a share nine times in ten, but another choice of orbitals often changes a share by 10 to 60% of itself, and typically moves a centre by 0.1 eV, or by 0.3 for an early metal's d and 0.7 for a metal's p."}, "notes": ["Our DFT code projects the states on free atoms' orbitals, made orthogonal by Löwdin's method, and our own script averages over energy, so counts and shares are approximate.", "A shell's centre is the mean energy of the middle 80% of its filled states, over all its element's atoms, and its marks are the means around their 10% and 90% points. Its count includes its share of the bonds, so a formally empty shell has one too.", "Energies are from the Fermi level, and states are counted down to −12 eV. A shell may have gaps between its marks, so its centre is a mean and needn't be a level. Weight in a distant band can pull a mark far out, and the centre too.", "Densities of states are of both spins, and are converged to about 5%, except beside narrow peaks and in dips. Those at the Fermi level are averaged over about 0.1 eV, so beside a steep edge they take in its tail.", "The empty d shell of Sr is projected on for the shares, and not for the counts.", "The d shell of Sr is wide enough to take in part of the neighbours' states, so its weight at the Fermi level can be too high."], "caution": "Some of these results are doubtful; see the notes after them.", "values": {"filled_shells": {"Cu 3d": {"electrons_per_atom": 9.9, "centre_eV": -2.85, "lower_mark_eV": -3.2, "upper_mark_eV": -2.5}}, "states_at_the_fermi_level_per_eV_per_atom": 0.56, "mean_states_per_eV_per_atom_in_ranges_from_the_fermi_level": {"−1.5 to 0 eV": 0.44, "−0.3 to 0 eV": 0.53, "0 to 0.3 eV": 0.57, "0 to 1.5 eV": 0.75}, "shares_at_the_fermi_level_percent": {"Sr 4d": 50, "Cu 3d": 4, "the rest": 46}, "states_at_the_fermi_level_per_eV_per_atom_of_its_element": {"Sr 4d": 0.7, "Cu 3d": 0.058}}, "structure": {"cell": {"a": 4.429, "b": 6.276, "c": 9.54}, "sites": [["Sr", "4i", 0, 0, 0.2965], ["Mg", "2b", 0, 0.5, 0.5], ["Cu", "4g", 0, 0.2981, 0]], "relaxed_in": "r²SCAN", "starting_structure": "a calculated one from the Alexandria database"}, "ground_state": {"method": "r²SCAN", "program": "our DFT code", "energy_above_hull_meV_per_atom": 69, "magnetic_order": "ferromagnetic", "kind_of_order_is_decided_in_this_method": false}, "notes_on_the_results": {"notes": ["Within 1.5 eV of the Fermi level the density of states, per eV and atom and averaged over about 0.1 eV, is highest (1.03) at +1.10 eV. Within 1.5 eV of the Fermi level it is lowest (0.32) at −1.40 eV.", "The rest of the states lies in shells that aren't named, such as most elements' outer s, or in no orbital, as between the atoms. At the Fermi level it is so large that the named shells are a poor description. Most metals' empty p shells aren't projected on, so their neighbours' counts and shares take in part of that weight.", "The remaining notes are on the crystal's structure and ground state.", "The magnetic order is undecided, since no order with opposed spins was tried. DFT often gives a metal weak moments that the real one lacks, so this one's may not be real."]}, "run_times": {"this_property": ["Our DFT code, r²SCAN single point with density of states, 2 runs (5 atoms, 10×10×10 k-mesh, 18×18×18 k-mesh for the density of states, spin-polarised): 67 to 73 s each on 16 vCPUs (AMD EPYC).", "Of these, the runs added for the analysis of the shells (methods run: r²SCAN) used 19 vCPU-minutes.", "Of these, the runs added for the analysis of the Fermi level (methods run: r²SCAN) used 18 vCPU-minutes.", "A calculation may also rest on runs that weren't added for it."]}}